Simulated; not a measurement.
{"title": "HCl splitting its H–Cl bond over Ga and NH, with H₂O as the proton's relay, on GaN(10-10), with one OH on each top Ga and one H on each top N", "sort": "an etchant's dissociation", "process": "chemical etching, by neutral molecules or atoms in a vacuum, with no ions, light or solvent", "equation": "*Ga + *NH + HCl(g) + H₂O(g) → *Ga–Cl + *NH–H + H₂O(g)", "notation": "A star marks an atom that is bound to the rest of the solid, a dot a dangling bond, and (g) one molecule or atom in the gas.", "surface": "GaN(10-10), with one OH on each top Ga and one H on each top N.", "molecules": ["HCl, hydrogen chloride", "H₂O, water"], "series": [{"series": "A molecule parts over two of the surface's atoms (the proton's relay: H₂O; the surface: GaN(10-10), with one OH on each top Ga and one H on each top N; the atoms to which its halves are drawn: Ga and NH)", "what_changes": "the etchant", "here": "HCl"}, {"series": "A molecule parts over two of the surface's atoms (the etchant: HCl; the surface: GaN(10-10), with one OH on each top Ga and one H on each top N; the atoms to which its halves are drawn: Ga and NH)", "what_changes": "the proton's relay", "here": "H₂O"}, {"series": "A molecule parts over two of the surface's atoms (the etchant: HCl; the proton's relay: H₂O; the atoms to which its halves are drawn: a cation and NH)", "what_changes": "the surface and its site", "here": "GaN(10-10), with one OH on each top Ga and one H on each top N; Ga and NH"}], "method": {"slab": "The slab was cut from the bulk crystal, with 4 bilayers and the same ending on its back. That and the lowest 2 bilayers are held. The best arrangements from annealing with the learned potential PET-MAD-S were at most 0.01 eV lower in DFT. For this record DFT relaxed all but the 66 held atoms of the slab's 132 (Ga₄₈N₄₈H₂₄O₁₂), in a periodic cell of 10.85 by 10.35 Å at 118° (0.99 nm²) that is 27.5 Å high. The cell's sides and the held atoms' places were set beforehand, with our DFT code, another plane-wave PAW code.", "dft": "Plane-wave PAW DFT in VASP 6.6.1, with a cutoff of 500 eV, the Γ point alone, Gaussian smearing of 0.01 eV and a dipole correction. Each gas is one molecule in a box, at the same cutoff. The PAW datasets are VASP's Cl_h, Ga_d, H_GW, N_GW_new and O_GW_new, whose projectors are applied in real space on slabs. Structures were converged on r²SCAN+rVV10's own forces, to 0.03 eV/Å unless a doubt says otherwise, by our optimiser, in which a learned potential only chooses the next point. Each energy is then a single point from a fresh start, with its total moment held at a whole number. Where a closed shell on a slab had orbitals that polarise easily, or a narrow gap, a start with opposed moments was tried too, and a triplet if that won, if the gap was narrow or, in r²SCAN+rVV10, if one atom had filled and empty levels close together. A molecule with a small gap was tried at other total moments. Other methods began from r²SCAN+rVV10's moments, and on a slab kept an open shell's total. The lowest state is given, and that search can miss a lower one. The values in HSE06-D3(BJ), rev-vdW-DF2 and RPBE are such single points on r²SCAN+rVV10's structures, and not those methods' own minima or saddles. RPBE has no dispersion term, so can put a state that dispersion binds, as it does a large adsorbed molecule, far too high. Short launches in RPBE start each run, seed its spins, and print the charges of r²SCAN+rVV10's orbitals, which they then hold still. Their energies and forces, of which VASP can warn, aren't used. HSE06's exact exchange is on VASP's coarser grid (PRECFOCK = Fast), which by an estimate puts about 1% of such cases off by 0.02 to 0.05 eV, or over 10% of a small value.", "search": "Paths were searched with the potential PET-MAD (PET-MAD-S 1.6, learned from r²SCAN without spin), with D3(BJ) added. From 6 choices of reacting atoms it relaxed 166 poses with the bonds half made, tried to climb from 19 of them to saddles, and drove the bonds from 42 other starts, and found 2 paths, repeats included. The choices were of these sorts: over two bonded atoms; over two atoms that aren't bonded. 2 of the lowest paths were then tried in DFT. The record gives one that runs downhill from the gas if there is one, and otherwise the lowest, preferring those without side reactions. Each saddle has a negative curvature in DFT, and was followed down on both sides. A lower path, or another reaction altogether, may exist. Any barrier between the gas and the path's start wasn't searched for in DFT. Beside those counts, a second search from 34 new starts, with another learned potential, offered DFT no further path. The lowest product was also sought by a second search, from new starts.", "zero_point_terms": "They are harmonic, from the vibrations of 14 atoms at and around the reacting bonds, with all the others held. DFT's are from central differences of 0.03 Å, which soften the turning of an X–H, so that a free H₂'s or HF's reads up to about 200i cm⁻¹. "}, "known_errors": ["This sort of step hasn't been checked against measurements. Where 17 saddles from the same search were set against experiments, mostly for small molecules on silicon and metals, r²SCAN+rVV10's energy from the gas was off by 0.38 eV on average (70% of their mean size), and too low in 16. These checks, and any counts of repeated searches, are from calculations in our DFT code, another code. The quickest 26 of 28 steps that were searched afresh in both codes had the same sort of outcome, though in one a search found only a part of the path. Their r²SCAN+rVV10 barriers and other energies differed by a mean 0.018 eV (under 2%), and by at most 0.05 eV but for two reaction energies (0.13 and 0.28 eV), whose searches probably found different products. The other 2 weren't compared.", "In a random 44 steps with a whole barrier, a harder search from another seed moved that by a mean 0.04 eV (3%), and lowered no highest saddle by over 0.05 eV, but in two it found only a barrier 0.3 or 0.5 eV (5 or 48%) higher. Of eight with a partial or stray path, it lowered one by 1.05 eV (75% of those barriers' mean). Of 11 with no barrier, it gave a saddle in one. ", "Energies are electronic ones, extrapolated to no smearing, with no zero-point, thermal or entropy terms and no spin–orbit coupling. They hold for this slab and coverage, and the slab's size wasn't varied for this case."], "reacting_bonds": {"mechanism_searched": "The molecule's Cl goes to Ga. Its H goes to NH. The proton goes by way of H₂O, which takes it and gives up one of its own.", "site_and_mechanism": "over two bonded atoms", "bonds_to_form": ["Ga85–Cl133", "O135–H134", "N91–H136"], "bonds_to_break": ["Cl133–H134", "O135–H136"]}, "outcome": "One saddle was found on the path. The step's largest rise is from the path's start to the products apart.", "values": [{"quantity": "barrier", "definition": "The energy of the saddle less that of the path's start.", "eV": {"r²SCAN+rVV10": 1.59, "HSE06-D3(BJ)": 1.74, "rev-vdW-DF2": 1.61, "RPBE": 2.09}, "agreement": "The slab's 3 methods with dispersion span 0.15 eV, or 9% of r²SCAN+rVV10's value.", "zero_point_term_to_add_eV": {"r²SCAN+rVV10": 0.01}}, {"quantity": "saddle's energy from the gas", "definition": "The energy of the saddle less that of the reactants apart. It's negative where the saddle lies below the gas's level.", "eV": {"r²SCAN+rVV10": 0.46, "HSE06-D3(BJ)": 0.72, "rev-vdW-DF2": 0.66, "RPBE": 1.96}, "agreement": "The slab's 3 methods with dispersion agree on the sign, and span 0.26 eV, or 57% of r²SCAN+rVV10's value. RPBE, without dispersion, has the same sign as r²SCAN+rVV10.", "zero_point_term_to_add_eV": {"r²SCAN+rVV10": 0.17}}, {"quantity": "reverse barrier", "definition": "The energy of the saddle less that of the path's end.", "eV": {"r²SCAN+rVV10": 0.21, "HSE06-D3(BJ)": 0.3, "rev-vdW-DF2": 0.16, "RPBE": 0.23}, "agreement": "The slab's 3 methods with dispersion span 0.14 eV, or 67% of r²SCAN+rVV10's value.", "zero_point_term_to_add_eV": {"r²SCAN+rVV10": -0.07}}, {"quantity": "largest rise", "definition": "Each method's own largest rise from one state to a later one, between the reactants and the products, among the states that it calculated. In r²SCAN+rVV10 it's from the path's start to the products apart.", "eV": {"r²SCAN+rVV10": 1.95, "HSE06-D3(BJ)": 1.89, "rev-vdW-DF2": 1.92, "RPBE": 2.09}, "agreement": "The slab's 3 methods with dispersion span 0.06 eV, or 3% of r²SCAN+rVV10's value.", "zero_point_term_to_add_eV": {"r²SCAN+rVV10": -0.01}}, {"quantity": "adsorption energy", "definition": "The energy of the path's start less that of the reactants apart. It's negative where the gas binds, before it reacts. Only places near the reacting sites were searched.", "eV": {"r²SCAN+rVV10": -1.13, "HSE06-D3(BJ)": -1.02, "rev-vdW-DF2": -0.95, "RPBE": -0.14}, "agreement": "The slab's 3 methods with dispersion agree on the sign, and span 0.18 eV, or 16% of r²SCAN+rVV10's value. RPBE, without dispersion, has the same sign as r²SCAN+rVV10.", "zero_point_term_to_add_eV": {"r²SCAN+rVV10": 0.15}}, {"quantity": "reaction energy", "definition": "The energy of the products apart less that of the reactants apart. It's negative where the step releases energy. The surface after was relaxed from this path's end, and may not be in its lowest form.", "eV": {"r²SCAN+rVV10": 0.83, "HSE06-D3(BJ)": 0.88, "rev-vdW-DF2": 0.96, "RPBE": 1.69}, "agreement": "The slab's 3 methods with dispersion agree on the sign, and span 0.13 eV, or 16% of r²SCAN+rVV10's value. RPBE, without dispersion, has the same sign as r²SCAN+rVV10.", "zero_point_term_to_add_eV": {"r²SCAN+rVV10": 0.14}}, {"quantity": "reaction energy before anything leaves", "definition": "The energy of the path's end less that of the reactants apart.", "eV": {"r²SCAN+rVV10": 0.26, "HSE06-D3(BJ)": 0.42, "rev-vdW-DF2": 0.49, "RPBE": 1.73}, "agreement": "The slab's 3 methods with dispersion agree on the sign, and span 0.23 eV, or 88% of r²SCAN+rVV10's value. RPBE, without dispersion, has the same sign as r²SCAN+rVV10.", "zero_point_term_to_add_eV": {"r²SCAN+rVV10": 0.23}}, {"quantity": "desorption energy of what leaves", "definition": "The energy of the products apart less that of the path's end. It includes the surface's relaxation afterwards, and no barrier to it was searched for.", "eV": {"r²SCAN+rVV10": 0.57, "HSE06-D3(BJ)": 0.45, "rev-vdW-DF2": 0.47, "RPBE": -0.04}, "agreement": "The slab's 3 methods with dispersion agree on the sign, and span 0.12 eV, or 21% of r²SCAN+rVV10's value. RPBE, without dispersion, has the opposite sign to r²SCAN+rVV10.", "zero_point_term_to_add_eV": {"r²SCAN+rVV10": -0.09}}], "rate_constants": {"about": "log₁₀ of rates in s⁻¹ over one saddle at one site, by harmonic transition-state theory. Each takes its method's energies, and r²SCAN+rVV10's quantum vibrations of the atoms that the zero-point terms cover, with those under 50 cm⁻¹ raised to that. The spread is that of the methods with dispersion. It isn't the whole error, since tunnelling, other paths, anharmonic motion and the other atoms' entropy are left out. None is given where a barrier is too low for the theory, or from a molecule that the method binds by under 3kT. They haven't been checked against measurements, and aren't rates of growth or etching.", "tables": [{"of": "From the path's start over the saddle. The molecule can desorb instead, so this doesn't rank gases by how readily they react. The products lie above this saddle, so the whole step can be far slower.", "rates": [{"celsius": 25, "log10_per_second": {"r²SCAN+rVV10": -15.8, "HSE06-D3(BJ)": -18.4, "rev-vdW-DF2": -16.2, "RPBE": null}, "spread_in_decades": 2.6}, {"celsius": 250, "log10_per_second": {"r²SCAN+rVV10": -4.4, "HSE06-D3(BJ)": -5.8, "rev-vdW-DF2": -4.6, "RPBE": null}, "spread_in_decades": 1.4}, {"celsius": 600, "log10_per_second": {"r²SCAN+rVV10": 1.6, "HSE06-D3(BJ)": 0.7, "rev-vdW-DF2": 1.5, "RPBE": null}, "spread_in_decades": 0.9}]}, {"of": "Backwards from the path's end over the saddle. The molecule can desorb instead, so this doesn't rank gases by how readily they react.", "rates": [{"celsius": 25, "log10_per_second": {"r²SCAN+rVV10": 9.9, "HSE06-D3(BJ)": 8.3, "rev-vdW-DF2": 10.6, "RPBE": null}, "spread_in_decades": 2.3}, {"celsius": 250, "log10_per_second": {"r²SCAN+rVV10": 10.8, "HSE06-D3(BJ)": 9.9, "rev-vdW-DF2": 11.2, "RPBE": null}, "spread_in_decades": 1.3}, {"celsius": 600, "log10_per_second": {"r²SCAN+rVV10": 11.2, "HSE06-D3(BJ)": 10.7, "rev-vdW-DF2": 11.5, "RPBE": null}, "spread_in_decades": 0.8}]}]}, "notes": ["A separate search over sites and conformers found no product of this equation alone that lies more than 0.05 eV below this path's."], "states": {"about": "All of these are r²SCAN+rVV10's, unless a key names another method. An atom's number is its place in the cell, and a bonded neighbour is any atom within about 1.3 times the sum of the covalent radii, which at a saddle can be a mere contact. Energies count from the surface before the step, with any arriving gas far away. An imaginary wavenumber is from DFT's curvature along a direction that the optimiser's model gave, so its size is roughly a lower limit. Stiff vibrations are the harmonic ones above 1300 cm⁻¹, of the atoms around the reacting bonds alone. A slab's gap and edges are those of the whole thin slab at its k-points, surface states and underside included, so they aren't the material's own. Where a molecule has no bound empty level, its LUMO is a state of its box. The dipole is the whole cell's, and is positive where its positive end is on top. Bader's charges are from VASP's smooth valence density, in basins that critic2 found, and in tests lay up to 0.23 e from those of our DFT code (about 6% of Si's, and 10% of H's). ", "in_order": [{"state": "the surface before the step", "is": "a minimum", "stiff_vibrations_per_cm": [3347, 3715], "bonded_neighbours_Å": {"Ga85": "O97 1.83, N79 1.94, N81 1.95, N91 1.95", "N91": "H109 1.03, Ga76 1.94, Ga74 1.94, Ga85 1.95"}, "bader_charges_e": {"Ga85": 1.7, "N91": -1.53}, "gap_eV": {"r²SCAN+rVV10": 2.88, "HSE06-D3(BJ)": 3.84}, "band_edges_from_the_vacuum_eV": {"r²SCAN+rVV10": {"highest_filled": -6.52, "lowest_empty": -3.64}, "HSE06-D3(BJ)": {"highest_filled": -7.14, "lowest_empty": -3.3}}, "dipole_e_Å": -0.02}, {"state": "the first arriving gas", "is": "a molecule of HCl", "lengths_Å": {"Cl133–H134": 1.28}, "stiff_vibrations_per_cm": [2979], "bonded_neighbours_Å": {"Cl133": "H134 1.28", "H134": "Cl133 1.28"}, "bader_charges_e": {"Cl133": -0.3, "H134": 0.3}, "homo_lumo_gap_eV": {"r²SCAN+rVV10": 7.79, "HSE06-D3(BJ)": 8.3}}, {"state": "the second arriving gas", "is": "a molecule of H₂O", "lengths_Å": {"O135–H136": 0.96}, "stiff_vibrations_per_cm": [1629, 3778, 3882], "bonded_neighbours_Å": {"O135": "H136 0.96, H137 0.96", "H136": "O135 0.96"}, "bader_charges_e": {"O135": -1.25, "H136": 0.62}, "homo_lumo_gap_eV": {"r²SCAN+rVV10": 7.19, "HSE06-D3(BJ)": 7.95}}, {"state": "the path's start", "is": "a minimum", "energy_eV": -1.13, "lengths_Å": {"Ga85–Cl133": 4.03, "O135–H134": 1.76, "N91–H136": 3.45, "Cl133–H134": 1.32, "O135–H136": 0.97}, "stiff_vibrations_per_cm": [1646, 2441, 3370, 3415, 3634, 3778], "bonded_neighbours_Å": {"Ga85": "O97 1.83, N79 1.95, N91 1.95, N81 1.95", "N91": "H109 1.03, Ga74 1.94, Ga76 1.94, Ga85 1.95", "Cl133": "H134 1.32", "H134": "Cl133 1.32", "O135": "H136 0.97, H137 0.98", "H136": "O135 0.97"}, "bader_charges_e": {"Ga85": 1.71, "N91": -1.53, "Cl133": -0.43, "H134": 0.41, "O135": -1.33, "H136": 0.66, "sum over the atoms from the gas": -0.02}, "gap_eV": {"r²SCAN+rVV10": 2.88, "HSE06-D3(BJ)": 3.84}, "dipole_e_Å": -0.12}, {"state": "the saddle", "is": "a saddle", "energy_eV": 0.46, "lengths_Å": {"Ga85–Cl133": 2.7, "O135–H134": 0.98, "N91–H136": 1.11, "Cl133–H134": 2.31, "O135–H136": 1.55}, "angles_deg": {"H134–Cl133–Ga85": 72, "Cl133–H134–O135": 134, "H136–O135–H134": 96, "O135–H136–N91": 169}, "stiff_vibrations_per_cm": [1556, 1629, 2035, 2533, 3280, 3569, 3627], "bonded_neighbours_Å": {"Ga85": "O97 1.84, N79 1.94, N81 2.04, N91 2.19, Cl133 2.70", "N91": "H109 1.08, H136 1.11, Ga76 1.96, Ga74 2.10, Ga85 2.19", "Cl133": "Ga85 2.70", "H134": "O135 0.98", "O135": "H134 0.98, H137 0.99", "H136": "N91 1.11"}, "bader_charges_e": {"Ga85": 1.72, "N91": -1.59, "Cl133": -0.73, "H134": 0.67, "O135": -1.32, "H136": 0.54}, "gap_eV": {"r²SCAN+rVV10": 2.86, "HSE06-D3(BJ)": 3.85}, "dipole_e_Å": -0.23}, {"state": "the path's end", "is": "a minimum", "energy_eV": 0.26, "lengths_Å": {"Ga85–Cl133": 2.4, "O135–H134": 0.96, "N91–H136": 1.02, "Cl133–H134": 2.45, "O135–H136": 2.34}, "stiff_vibrations_per_cm": [1631, 1672, 2742, 3417, 3451, 3603, 3760], "bonded_neighbours_Å": {"Ga85": "O97 1.84, N79 1.97, N81 2.01, Cl133 2.40", "N91": "H136 1.02, H109 1.06, Ga76 1.93, Ga74 1.94", "Cl133": "Ga85 2.40", "H134": "O135 0.96", "O135": "H134 0.96, H137 0.98", "H136": "N91 1.02"}, "bader_charges_e": {"Ga85": 1.68, "N91": -1.48, "Cl133": -0.66, "H134": 0.63, "O135": -1.31, "H136": 0.44}, "gap_eV": {"r²SCAN+rVV10": 2.88, "HSE06-D3(BJ)": 3.83}, "dipole_e_Å": -0.13, "other_bonds_since_the_reactants": "Ga85–N91 parted"}, {"state": "the surface after the step", "is": "a minimum", "lengths_Å": {"Ga85–Cl133": 2.32, "N91–H136": 1.02}, "stiff_vibrations_per_cm": [1651, 2842, 3375, 3661], "bonded_neighbours_Å": {"Ga85": "O97 1.85, N79 1.98, N81 1.99, Cl133 2.32", "N91": "H136 1.02, H109 1.05, Ga76 1.93, Ga74 1.94", "Cl133": "Ga85 2.32", "H136": "N91 1.02"}, "bader_charges_e": {"Ga85": 1.67, "N91": -1.49, "Cl133": -0.63, "H136": 0.44}, "gap_eV": {"r²SCAN+rVV10": 2.88, "HSE06-D3(BJ)": 3.83}, "band_edges_from_the_vacuum_eV": {"r²SCAN+rVV10": {"highest_filled": -6.86, "lowest_empty": -3.98}, "HSE06-D3(BJ)": {"highest_filled": -7.47, "lowest_empty": -3.64}}, "dipole_e_Å": -0.2, "other_bonds_since_the_reactants": "Ga85–N91 parted"}, {"state": "the leaving gas", "is": "a molecule of H₂O", "lengths_Å": {"O135–H134": 0.96}, "stiff_vibrations_per_cm": [1636, 3783, 3887], "bonded_neighbours_Å": {"H134": "O135 0.96", "O135": "H137 0.96, H134 0.96"}, "bader_charges_e": {"H134": 0.62, "O135": -1.23}, "homo_lumo_gap_eV": {"r²SCAN+rVV10": 7.2, "HSE06-D3(BJ)": 7.96}}]}, "structures": {"about": "Positions in Å of the reacting groups and the atoms that hold them, with the vacuum along +z. The minima and saddles are r²SCAN+rVV10's. The slab is periodic in its plane, so two bonded atoms may be printed a cell apart.", "the path's start": "Ga74 -4.94 9.11 16.43; Ga76 -2.16 10.62 16.42; N79 -3.40 6.26 16.43; N81 -0.59 7.79 16.43; Ga85 -2.29 7.55 17.38; N91 -3.22 9.26 17.30; O97 -2.00 6.75 18.99; H109 -3.39 9.60 18.25; Cl133 -4.38 8.49 20.69; H134 -3.25 9.12 20.48; O135 -1.78 9.96 19.98; H136 -1.74 10.93 19.92; H137 -0.86 9.61 19.89", "the saddle": "Ga74 -4.95 9.05 16.44; Ga76 -2.13 10.69 16.38; N79 -3.41 6.24 16.52; N81 -0.68 7.80 16.46; Ga85 -2.31 7.40 17.62; N91 -3.15 9.42 17.46; O97 -1.35 6.65 19.00; H109 -3.78 9.97 18.14; Cl133 -4.08 7.61 19.65; H134 -2.24 8.90 20.19; O135 -1.70 9.55 19.69; H136 -2.46 9.40 18.34; H137 -0.77 9.22 19.71", "the path's end": "Ga74 -4.97 9.09 16.44; Ga76 -2.12 10.69 16.40; N79 -3.36 6.23 16.56; N81 -0.67 7.78 16.52; Ga85 -2.07 7.09 17.78; N91 -3.38 9.64 17.41; O97 -0.96 6.45 19.10; H109 -3.77 10.29 18.15; Cl133 -3.66 7.53 19.51; H134 -1.98 9.12 20.31; O135 -1.40 9.61 19.71; H136 -2.96 9.00 18.07; H137 -0.50 9.23 19.84"}, "run_times": ["search for the step's paths with the learned potential PET-MAD and D3(BJ) (137 atoms): 12,319 s on 16 vCPUs (AMD EPYC).", "starts for a second search with the learned potential PET-MAD and D3(BJ) (137 atoms): 256 s on 8 vCPUs (AMD EPYC).", "searches for saddles and their ends with a learned potential, and not DFT (137 atoms): 168 s on one shared H100.", "r²SCAN+rVV10 relaxation in VASP, with the learned potential PET-MAD choosing the steps (132 atoms): 1,681 s on 16 vCPUs (AMD EPYC).", "r²SCAN+rVV10 single point in VASP, after a rough start in RPBE, 15 runs (132 to 137 atoms): 346 to 578 s each on 32 vCPUs (AMD EPYC, Intel Xeon).", "r²SCAN+rVV10 relaxation of a molecule in VASP, with the learned potential PET-MAD choosing the steps, 3 runs (2 to 3 atoms): 57 to 103 s each on 8 vCPUs (AMD EPYC).", "r²SCAN+rVV10 single point of a molecule in VASP, after a rough start in RPBE, 3 runs (2 to 3 atoms): 75 to 91 s each on 8 vCPUs (AMD EPYC).", "r²SCAN+rVV10 search for saddles and their ends in VASP, with the learned potential PET-MAD choosing the steps (137 atoms): 6,323 s on 32 vCPUs (AMD EPYC).", "r²SCAN+rVV10 relaxation in VASP, with the learned potential PET-MAD choosing the steps, 11 runs (134 to 137 atoms): 441 to 1,683 s each on 32 vCPUs (AMD EPYC).", "search for the lowest product with the learned potential PET-MAD and D3(BJ), 2 runs (134 to 137 atoms): 501 to 711 s each on 16 vCPUs (AMD EPYC).", "first guesses at the step's saddles with the learned potential PET-MAD and D3(BJ) (134 atoms): 441 s on 16 vCPUs (AMD EPYC).", "relaxations with a learned potential, and not DFT (134 atoms): 59 s on one shared H100.", "checks of the proposed structures with the learned potential PET-MAD and D3(BJ) (134 atoms): 21 s on 8 vCPUs (AMD EPYC).", "rev-vdW-DF2 single point of a molecule in VASP, after a rough start in RPBE, 3 runs (2 to 3 atoms): 35 to 48 s each on 8 vCPUs (AMD EPYC, Intel Xeon).", "RPBE single point of a molecule in VASP, after a rough start in RPBE, 3 runs (2 to 3 atoms): 15 to 26 s each on 8 vCPUs (AMD EPYC, Intel Xeon).", "HSE06-D3(BJ) single point of a molecule in VASP, after a rough start in RPBE, 3 runs (2 to 3 atoms): 20 to 37 s each on 8 vCPUs (AMD EPYC, Intel Xeon).", "rev-vdW-DF2 single point in VASP, after a rough start in RPBE, 5 runs (132 to 137 atoms): 244 to 435 s each on 16 vCPUs (AMD EPYC, Intel Xeon).", "RPBE single point in VASP, after a rough start in RPBE, 5 runs (132 to 137 atoms): 306 to 401 s each on 16 vCPUs (AMD EPYC, Intel Xeon).", "HSE06-D3(BJ) single point in VASP, after a rough start in RPBE, 5 runs (132 to 137 atoms): 666 to 1,511 s each on 32 vCPUs (AMD EPYC).", "r²SCAN+rVV10 force constants by finite differences in VASP, 5 runs (132 to 137 atoms): 7,812 to 15,031 s each on 32 vCPUs (AMD EPYC).", "r²SCAN+rVV10 force constants by finite differences in VASP, 3 runs (2 to 3 atoms): 298 to 425 s each on 8 vCPUs (AMD EPYC, Intel Xeon)."]}